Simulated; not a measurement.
{"formula": "CuAl3As2Se2", "space_group": "P-4m2", "property": "point defect", "of": {"defect": "Fe on Cu's site"}, "method": {"name": "DD-RSH-CAM supercell at one k-point, with the atoms held where r²SCAN left them after a search in PBEsol, and corrected for its size", "program": "VASP 6.6.1, with our DFT code for the band gap and the permittivities, and pydefect 0.10.1 for the correction", "known_error": "Only four levels of V to Ni in semiconductors were checked, which were 0.5 eV from measured ones on average and up to 1.2."}, "notes": ["Charges from +3 to −1 were calculated, in a supercell of 64 atoms whose images lie 11.2 Å apart. There, at one mean-value k-point, away from Γ, VASP relaxed 26 defect structures with PBEsol, and then, with r²SCAN, the best at each charge that the defect held. A relaxation stops, often at its first step in the second functional, once it is predicted to gain under 4 meV more in the first or 8 meV in the second, and that gain is counted. One that runs out of steps may have up to 50 meV left. The size correction (after Kumagai and Oba) uses a static permittivity of 9.4 to 9.7 by axis.", "Where Fe has a partly filled d or f shell, its levels are less sure, since its structures and spins come from semilocal functionals, and a hybrid too can misplace such a shell.", "Only the nearest neighbours are listed, so longer bonds may be left out.", "The remaining notes are on the crystal's structure and ground state.", "r²SCAN puts Cu's and Ag's filled d levels too high, so such a compound's gap is typically 0.6 to 1.1 eV too narrow, and can close."], "caution": "Some of these results are doubtful; see the notes after them.", "structure": {"cell": {"a": 3.972, "c": 11.271}, "sites": [["Cu", "1a", 0, 0, 0], ["Al", "1d", 0, 0, 0.5], ["Al", "2f", 0.5, 0.5, 0.2469], ["As", "2g", 0, 0.5, 0.3728], ["Se", "2g", 0, 0.5, 0.8779]], "relaxed_in": "r²SCAN", "starting_structure": "a calculated one, made by putting other elements into a structure from the Materials Project or the Crystallography Open Database and relaxing it with the learned potential PET-OMat"}, "values": {"host_band_gap_eV": 2.44, "stable_charges": [1, 0], "further_charges_may_be_stable": true, "transition_levels": [{"charges": "+1/0", "above_valence_band_eV": null, "below_conduction_band_eV": null}]}, "ground_state": {"method": "r²SCAN", "program": "our DFT code", "energy_above_hull_meV_per_atom": 10, "magnetic_order": "none"}, "notes_on_the_results": {"notes": ["VASP then ran DD-RSH-CAM on three of the defect's structures and on the perfect cell, with the atoms held. Those are the states that were stable in r²SCAN or might become so, with any other spin that lay lowest in PBEsol but that neither of the two could hold, and the hybrid hasn't tested any other charge. The valence-band top is the perfect cell's highest level, moved by r²SCAN's step from its k-point to the true top, and the gap of 2.4 eV is DD-RSH-CAM's by our DFT code. DD-RSH-CAM's share of exact exchange falls from 100% at short range to 13% at long range, which is the inverse of the crystal's electronic permittivity, and is half way between at 0.4 Å. In our tests DD-RSH-CAM gives Cu₂O its measured gap, but makes those of CuCl, CuBr and CuI 0.5 to 0.8 eV too wide.", "As the Fermi level rises through the gap, the defect's charge goes from +1 to 0. (+1/0) isn't settled: at a charge of 0, a further electron may well be held like the one before it, but this method can't show by how much. It isn't known whether the defect can turn negative.", "Counting from the valence-band top, the study from r²SCAN's energies, in HSE06's gap of 2.0 eV, has (+1/0) at 1.26 eV. That puts (+1/0) 0.77 eV below HSE06's conduction-band bottom.", "At a charge of +1, with four unpaired electrons and 98% of the atoms' spin on one Fe, it has 4 Se at 2.45 Å, where Cu had 4 Se at 2.42 Å.", "In DD-RSH-CAM some of the charge is in a band at a charge of +3, so that state is left out.", "These further numbers aren't settled. By DD-RSH-CAM's own states, at +3, +1 and 0, (+1/0) lies 0.35 eV inside the conduction band."]}, "run_times": {"this_property": ["Our DFT code, r²SCAN DFPT permittivity and Born charges with their ground state (8 atoms, 128 k-points, further k-points of its own for the field's response): 95 s on 4 vCPUs (Intel Xeon 6975P-C).", "Our DFT code, RPA@r²SCAN dielectric matrix at one q-point with its ground state (8 atoms, 4 k-points, 742 empty bands, 150 eV screening cutoff): 11 s on 16 vCPUs (AMD EPYC).", "Our DFT code, DD-RSH-CAM single point (8 atoms, 147 k-points): 43 s on 16 vCPUs (AMD EPYC).", "Our DFT code, DD-RSH-CAM's screened stand-in single point with band energies (8 atoms, 147 k-points, bands at 3 k-points): 1.9 min on 16 vCPUs (AMD EPYC).", "Our DFT code, r²SCAN single point (8 atoms, 50 k-points): 8 s on 4 vCPUs (AMD EPYC).", "Our DFT code, HSE06 single point with band energies (8 atoms, 147 k-points, bands at 3 k-points): 88 s on 16 vCPUs (AMD EPYC).", "Our DFT code, r²SCAN single point with band energies (8 atoms, 150 k-points, bands at 4 k-points): 13 s on 4 vCPUs (AMD EPYC).", "Our DFT code, r²SCAN DFPT Γ-point phonons, permittivity and Born charges with their ground state (8 atoms, 128 k-points, further k-points of its own for the field's response): 41 s on 16 vCPUs (AMD EPYC).", "pydefect, finite-size charge corrections, 29 runs: 2 to 3 s each on 4 vCPUs, summing to 67 s.", "Its runs, timed or not, include those on the perfect crystal, and the semilocal search for the defect's structures."]}}